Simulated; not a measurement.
{"material": "amorphous B₆₄N₂₉H₇ at 3.092 g/cm³", "family": "covalent amorphous films", "design": {"base": "B", "second": "N", "second_percent": 29, "third": "H", "third_percent": 7, "fourth": null, "fourth_percent": 0, "packing": 103}, "nominal_atomic_percent": {"B": 64.0, "H": 7.0, "N": 29.0}, "method": "One cell of this glass, which learned potentials quenched from the melt and DFT then relaxed. One cell's values scatter about the glass's. Springs hindered gas molecules from forming while it was hot, and where there is Si they also hinder any O from bonding to C or H. The density is an input. So fast a quench leaves far more dangling bonds than a real film has, and the composition may really crystallise or unmix. VASP then calculated the cells in r²SCAN+rVV10 at one k-point, without spin. A cell counts as relaxed if no force is over 0.15 eV/Å. A learned potential proposes how the ions follow a strain or a field, and directions in which it slides are pinned. That can leave one cell's modulus a fifth too high. The moduli are Voigt's averages, an upper bound. Neighbours are counted within 0.4 Å of the sum of their covalent radii but not across four-membered rings, and their means are over the atoms other than hydrogen. The mean bond length averages each kind of bond's median, and leaves out bonds to hydrogen. The formation energy is from the elements' crystals and molecules, whose runs had their own cutoff and k-meshes, with no correction. The electrons' responses are plain r²SCAN's. The spectrum is of independent electrons on a finer mesh, with the empty bands raised by HSE06's shift. The index is at 633 nm, from ε∞ in a finite field, with that spectrum's dispersion. A defect's absorption can pull a cell's index below √ε∞.", "check_against_measurements": {"summary": "Against measurements on deposited films, at their measured densities, this method's mean error, and its root-mean-square error in a change, were: Young's modulus 15% high and 31% (9 cases, and 4 with no value); index 31% high and 76% (10 cases, and 7 with no value); dielectric constant κ 4% low and 23% (13 cases, and 1 with no value). Over amorphous materials of all sorts, they were 1% high and 2% for 50 bond lengths, and 1% high and 13% for 53 coordination numbers. The index did no better than predicting no change. No formation energy or thermal conductivity was compared.", "properties": {"Young's modulus": {"bar": "missed, with an error in a change of 31%, against a bar of 22% and 143% for predicting no change", "least_change_taken_as_resolved": "37%"}, "dielectric constant κ": {"bar": "missed, with an error in a change of 23%, against a bar of 15% and 40% for predicting no change", "least_change_taken_as_resolved": "27%"}, "mean bond length": {"bar": "missed, with an error in a change of 2.7% among films, against a bar of 2% and 22% for predicting no change", "least_change_taken_as_resolved": "4%"}, "mean coordination number": {"bar": "missed, with an error in a change of 13% (15% among films), against a bar of 10% and 69% for predicting no change", "least_change_taken_as_resolved": "17%"}}, "failed": {"refractive index": "an error in a change of 76%, against a bar of 3.5% and 18% for predicting no change"}}, "atoms_in_the_cell": {"B": 68, "H": 7, "N": 31}, "density_g_per_cm3": 3.092, "youngs_modulus_gpa": 642.388, "mean_coordination": 4.657, "mean_bond_length_angstrom": 1.639, "formation_energy_ev_per_atom": -0.318, "pressure_gpa": 25.59, "bulk_modulus_gpa": 354.216, "shear_modulus_gpa": 268.166, "hse06_gap_between_levels_at_gamma_ev": 1.361, "failures": ["It gave no response to a field. Its Born charges missed their sum rule by over 0.1 e an atom, as a stalled run's can, and it is left out."], "structure_from_the_learned_potential": {"cubic_cell_side_angstrom": 8.581, "positions_angstrom": {"B": [[8.565, 2.02, 6.135], [3.43, 5.81, 7.525], [0.944, 5.038, 3.22], [8.008, 3.336, 0.774], [4.902, 1.191, 7.596], [8.081, 4.044, 3.705], [6.317, 1.036, 5.517], [0.747, 6.642, 2.782], [0.117, 3.156, 7.739], [7.089, 1.43, 8.055], [4.116, 1.502, 5.446], [2.24, 4.171, 2.476], [1.708, 5.989, 7.438], [1.842, 4.614, 6.369], [6.317, 3.164, 6.625], [7.004, 5.783, 5.548], [4.025, 5.773, 3.609], [2.847, 1.877, 0.776], [5.342, 3.27, 5.065], [1.907, 3.325, 4.85], [5.597, 3.299, 0.453], [5.192, 4.426, 3.714], [1.51, 0.294, 2.239], [5.682, 1.423, 3.156], [3.682, 4.126, 4.367], [8.234, 6.994, 5.436], [5.742, 5.52, 7.498], [2.039, 4.203, 0.14], [2.828, 0.002, 7.235], [2.348, 7.067, 5.016], [3.87, 3.025, 6.225], [7.307, 4.193, 1.981], [1.886, 0.729, 4.902], [8.164, 5.071, 0.595], [4.034, 8.526, 1.832], [6.728, 7.245, 4.847], [8.056, 5.606, 2.39], [5.992, 5.921, 3.994], [3.019, 6.914, 1.575], [0.681, 2.461, 1.533], [4.303, 3.443, 7.807], [6.58, 4.437, 4.591], [0.809, 4.595, 4.805], [8.067, 2.749, 2.648], [2.202, 2.29, 6.956], [4.366, 8.249, 4.248], [1.037, 6.293, 4.462], [5.168, 0.438, 0.507], [6.94, 6.123, 0.116], [5.386, 6.318, 0.434], [4.283, 7.519, 0.528], [4.364, 5.097, 1.158], [6.172, 5.547, 1.615], [4.815, 2.437, 2.099], [0.037, 7.653, 3.93], [7.755, 7.389, 2.497], [2.828, 7.183, 8.241], [7.686, 0.355, 1.68], [8.245, 1.274, 3.828], [0.803, 0.753, 8.383], [7.953, 4.399, 5.469], [3.373, 1.892, 3.092], [7.536, 7.633, 0.057], [5.096, 7.744, 6.53], [0.651, 7.504, 6.687], [1.356, 6.976, 0.446], [5.531, 4.029, 2.06], [4.438, 2.075, 0.414]], "H": [[5.772, 7.889, 2.727], [6.792, 5.862, 6.803], [5.971, 7.802, 7.328], [0.78, 6.249, 6.65], [6.629, 2.025, 1.314], [4.534, 5.797, 5.737], [8.119, 0.182, 5.554]], "N": [[7.826, 3.356, 6.473], [5.491, 1.848, 4.619], [0.528, 0.968, 1.285], [1.548, 3.552, 7.434], [1.623, 7.399, 1.892], [1.467, 2.046, 5.627], [6.765, 0.266, 0.407], [4.131, 0.398, 6.655], [3.384, 5.54, 2.183], [2.752, 3.223, 3.556], [5.723, 8.202, 5.226], [3.567, 7.011, 4.357], [8.489, 1.605, 7.588], [7.784, 1.141, 5.227], [6.725, 6.333, 2.746], [0.884, 0.415, 3.712], [6.135, 1.639, 6.917], [3.324, 0.927, 4.355], [5.699, 4.044, 7.655], [4.613, 6.199, 6.66], [2.211, 1.215, 8.009], [7.23, 1.402, 2.782], [3.011, 4.098, 5.667], [1.994, 3.185, 1.253], [1.916, 8.161, 6.009], [5.05, 8.563, 2.956], [6.833, 2.517, 0.461], [2.846, 0.95, 1.983], [1.061, 5.461, 0.208], [3.511, 4.587, 8.467], [0.362, 7.884, 8.165]]}}, "structure_relaxed_by_dft": {"cubic_cell_side_angstrom": 8.581, "positions_angstrom": {"B": [[8.574, 2.034, 6.13], [3.453, 5.801, 7.547], [0.963, 5.055, 3.198], [8.029, 3.358, 0.777], [4.915, 1.135, 7.612], [8.043, 4.105, 3.687], [6.3, 1.055, 5.505], [0.683, 6.645, 2.808], [0.146, 3.151, 7.761], [7.103, 1.431, 8.047], [4.077, 1.488, 5.472], [2.254, 4.166, 2.457], [1.755, 5.998, 7.487], [1.905, 4.644, 6.396], [6.32, 3.173, 6.63], [6.965, 5.829, 5.497], [4.063, 5.772, 3.619], [2.863, 1.882, 0.772], [5.338, 3.28, 5.055], [1.88, 3.285, 4.819], [5.639, 3.285, 0.452], [5.185, 4.411, 3.707], [1.485, 0.281, 2.252], [5.584, 1.45, 3.163], [3.706, 4.082, 4.37], [8.244, 6.941, 5.512], [5.777, 5.506, 7.416], [2.063, 4.206, 0.165], [2.833, 8.554, 7.254], [2.332, 7.05, 5.027], [3.879, 3.037, 6.236], [7.322, 4.195, 2.011], [1.848, 0.706, 4.928], [8.175, 5.094, 0.62], [4.026, 8.533, 1.803], [6.88, 7.37, 4.735], [8.017, 5.609, 2.419], [5.945, 5.906, 3.956], [2.994, 6.905, 1.574], [0.694, 2.454, 1.536], [4.312, 3.446, 7.791], [6.572, 4.458, 4.618], [0.825, 4.523, 4.746], [8.065, 2.765, 2.639], [2.22, 2.275, 6.954], [4.351, 8.219, 4.238], [1.028, 6.256, 4.475], [5.186, 0.426, 0.51], [6.938, 6.102, 0.1], [5.396, 6.386, 0.403], [4.259, 7.542, 0.485], [4.386, 5.08, 1.184], [6.118, 5.543, 1.557], [4.862, 2.49, 1.962], [8.571, 7.644, 3.995], [7.638, 7.457, 2.629], [2.822, 7.166, 8.25], [7.655, 0.364, 1.719], [8.227, 1.288, 3.817], [0.799, 0.739, 8.39], [7.998, 4.435, 5.489], [3.316, 1.814, 3.15], [7.478, 7.639, 8.528], [5.142, 7.751, 6.495], [0.669, 7.481, 6.718], [1.349, 6.975, 0.479], [5.569, 4.027, 2.068], [4.449, 2.089, 0.417]], "H": [[5.722, 7.893, 2.719], [6.851, 5.863, 6.824], [6.086, 7.787, 7.243], [0.829, 6.218, 6.684], [6.733, 2.014, 1.298], [4.496, 5.804, 5.733], [8.084, 0.244, 5.536]], "N": [[7.847, 3.397, 6.504], [5.445, 1.847, 4.626], [0.512, 0.965, 1.303], [1.574, 3.562, 7.444], [1.593, 7.388, 1.917], [1.461, 2.033, 5.629], [6.77, 0.262, 0.414], [4.14, 0.388, 6.644], [3.389, 5.537, 2.191], [2.792, 3.181, 3.517], [5.749, 8.198, 5.184], [3.565, 6.981, 4.374], [8.502, 1.595, 7.578], [7.767, 1.198, 5.212], [6.629, 6.333, 2.707], [0.852, 0.406, 3.737], [6.135, 1.635, 6.921], [3.292, 0.888, 4.382], [5.719, 4.052, 7.672], [4.619, 6.195, 6.66], [2.217, 1.204, 8.015], [7.18, 1.46, 2.771], [2.989, 4.064, 5.638], [1.998, 3.164, 1.241], [1.908, 8.148, 6.026], [4.998, 8.566, 2.945], [6.869, 2.524, 0.446], [2.848, 0.941, 2.0], [1.085, 5.462, 0.245], [3.554, 4.589, 8.5], [0.345, 7.868, 8.174]]}}, "run_times": ["melt and quenches on learned NEPs in LAMMPS, and an anneal on PET-MAD-S 1.6, 6 runs (106 to 108 atoms): 8,154 to 8,608 s each on 4 vCPUs (AMD EPYC).", "r²SCAN+rVV10 relaxation in VASP, 6 runs (106 to 108 atoms): 269 to 568 s each on 16 vCPUs (AMD EPYC, Intel Xeon).", "r²SCAN response to a field in VASP, 3 runs (106 to 108 atoms): 543 to 676 s each on 16 vCPUs (AMD EPYC, Intel Xeon).", "a step, with no result: 2,624 s on 16 vCPUs (AMD EPYC).", "r²SCAN+rVV10 elastic constants in VASP, 5 runs (106 to 108 atoms): 422 to 937 s each on 16 vCPUs (AMD EPYC, Intel Xeon).", "HSE06 levels in VASP, 4 runs (106 to 108 atoms): 48 to 95 s each on 16 vCPUs (AMD EPYC, Intel Xeon).", "r²SCAN optical spectrum in VASP, 4 runs (106 to 108 atoms): 218 to 248 s each on 16 vCPUs (AMD EPYC, Intel Xeon).", "r²SCAN+rVV10 force constants in VASP, 2 runs (108 atoms): 521 to 594 s each on 16 vCPUs (AMD EPYC, Intel Xeon).", "r²SCAN response to a field in VASP, with no result: 2,048 s on 16 vCPUs (AMD EPYC).", "r²SCAN+rVV10 elastic constants in VASP, with no result: 831 s on 16 vCPUs (AMD EPYC)."]}